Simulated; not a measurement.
{"formula": "CuSbS3", "space_group": "R-3", "property": "infrared spectrum", "method": {"name": "r²SCAN+rVV10, from the harmonic vibrations at Γ and the Born charges, with the response to a field in r²SCAN", "program": "dft", "known_error": "In our tests of r²SCAN on 200 measured infrared and Raman lines of 41 crystals, half of the frequencies were within 1.6% and nine in ten within 7%, soft ones worst, but no intensity was compared with a measurement."}, "notes": ["By symmetry, the optical modes are 5Ag + 5Eg, seen in Raman spectra alone; and 4Au + 4Eu, seen in infrared spectra alone.", "Only a few kinds of bond are examined in naming a mode's motion, so it may also stretch others.", "The lines are at their harmonic, transverse frequencies. Stability away from Γ wasn't calculated. Intensities are areas, averaged over directions and for a mole of the formula as it's written. A relative one has the largest as 100, and is null where symmetry forbids the line. Brackets give the direction of the field that is absorbed. Only the main shares of the kinetic energy are given.", "The values leave out spin–orbit coupling.", "The remaining notes are on the crystal's structure and ground state.", "r²SCAN+rVV10 puts Cu's and Ag's filled d levels too high, so such a compound's gap is typically 0.6 to 1.1 eV too narrow, and can close."], "caution": "Some of these results are doubtful; see the notes after them.", "values": {"infrared_active_lines": 8, "strongest_line_cm-1": null}, "structure": {"cell": {"a": 6.282, "c": 18.16}, "sites": [["Cu", "6c", 0, 0, 0.0752], ["Sb", "6c", 0, 0, 0.3345], ["S", "18f", 0.0033, 0.3522, 0.9168]], "relaxed_in": "r²SCAN+rVV10", "starting_structure": "a calculated one from the Alexandria database"}, "ground_state": {"method": "r²SCAN+rVV10", "program": "dft", "energy_above_hull_meV_per_atom": 38, "magnetic_order": "none"}, "notes_on_the_results": {"notes": ["In r²SCAN+rVV10 the gap is only 0.29 eV, under the 0.3 eV that we ask of an infrared spectrum. So the spectrum's numbers are only as calculated, and none but the number of lines counts as a value.", "The Born charges, as means over directions and each element's atoms, are −0.03 for Cu, 4.19 for Sb and −1.38 for S. A line's dipole needn't follow from the mean Born charges, since their principal values run from −0.32 to 0.53 for Cu, from 2.14 to 5.21 for Sb and from −2.24 to −0.54 for S."]}, "run_times": {"this_property": ["r²SCAN+rVV10 finite-difference Γ-point phonons with their ground state (10 atoms, 200 k-points): 1.8 min on 16 vCPUs (Intel Xeon).", "r²SCAN DFPT permittivity and Born charges with their ground state (10 atoms, 200 k-points, further k-points of its own for the field's response): 9 s on one H100 GPU.", "Together these used 29 vCPU-minutes and 9 s of an H100."]}}